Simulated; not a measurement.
{"formula": "CsAg2TcBr8", "space_group": "P-1", "property": "altermagnetism and spin splitting", "method": {"name": "r²SCAN+rVV10", "program": "dft", "known_error": "Its classing of a given order agreed with a second analysis for all 137 antiferromagnets in our tests, so it is as sure as the calculated order and structure."}, "notes": ["These values belong to the calculated collinear order, which may well not be the real one, and another order would have others.", "In the calculated order, spins are opposed in all of the Tc–Tc pairs at 6.58 Å and in none at 6.87 Å. The real crystal's pattern can be another.", "The remaining notes are on the crystal's structure and ground state.", "Without a U, r²SCAN+rVV10 can turn an insulating oxide or halide with moments into a metal.", "r²SCAN+rVV10 can give a metal moments that are too large, or that the real one lacks, and can choose the wrong order."], "values": {"is_altermagnet": false, "largest_spin_moment_within_a_sphere_μB": 2.17}, "structure": {"cell": {"a": 6.581, "b": 6.871, "c": 8.736, "alpha": 74, "beta": 82.91, "gamma": 88.48}, "sites": [["Cs", "1a", 0, 0, 0], ["Ag", "2i", 0.4518, 0.4947, 0.2189], ["Tc", "1g", 0, 0.5, 0.5], ["Br", "2i", 0.1045, 0.5315, 0.7621], ["Br", "2i", 0.2588, 0.7696, 0.3522], ["Br", "2i", 0.2604, 0.2273, 0.4943], ["Br", "2i", 0.4878, 0.2168, 0.0628]], "relaxed_in": "r²SCAN+rVV10", "starting_structure": "a calculated one from the Alexandria database"}, "ground_state": {"method": "r²SCAN+rVV10", "program": "dft", "energy_above_hull_meV_per_atom": 53, "magnetic_order": "antiferromagnetic"}, "notes_on_the_results": {"notes": ["It isn't an altermagnet, since a translation takes one spin's atoms to the other's, which makes the two spins' bands the same at every k-point. None of the orders that were searched is one.", "The remaining notes are on the crystal's structure and ground state.", "The ground state's Fermi level lies about 0.3 eV below a gap of about 0.7 eV, with 2 holes between them for every 24 atoms."]}}